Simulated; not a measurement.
{"formula": "C15H8Br2O3", "space_group": "P-1", "property": "orbital make-up of the electronic states", "method": {"name": "r²SCAN+rVV10, with Löwdin's projections of the states", "program": "our DFT code", "known_error": "In our tests on 61 crystals, our DFT code and VASP agreed within 0.05 eV on a centre and 1 point on a share nine times in ten, but another choice of orbitals often changes a share by 10 to 60% of itself, and typically moves a centre by 0.1 eV, or by 0.3 for an early metal's d and 0.7 for a metal's p."}, "notes": ["Our DFT code projects the states on free atoms' orbitals, made orthogonal by Löwdin's method, and our own script averages over energy, so counts and shares are approximate.", "A shell's centre is the mean energy of the middle 80% of its filled states, over all its element's atoms, and its marks are the means around their 10% and 90% points. Its count includes its share of the bonds, so a formally empty shell has one too.", "Energies are from the valence-band top, and states are counted down to −12 eV. A shell may have gaps between its marks, so its centre is a mean and needn't be a level. Weight in a distant band can pull a mark far out, and the centre too.", "The shares of the highest filled and the lowest empty state are means over any states that are degenerate with them. Those within 0.3 eV can differ, since a flatter band nearby can outweigh that state.", "The rest of the states lies in shells that aren't named, such as most elements' outer s, or in no orbital, as between the atoms.", "These states are calculated without spin–orbit coupling, which would split Br 4p.", "The remaining notes are on the crystal's structure and ground state.", "In a crystal of molecules, the gap in r²SCAN+rVV10 was typically 35 to 45% narrower than by G₀W₀ in our tests."], "caution": "Some of these results are doubtful; see the notes after them.", "structure": {"cell": {"a": 6.762, "b": 6.786, "c": 14.703, "alpha": 91.71, "beta": 101.79, "gamma": 99.02}, "sites": [["C", "2i", 0.1834, 0.1609, 0.3424], ["C", "2i", 0.2099, 0.2343, 0.2579], ["C", "2i", 0.2065, 0.2953, 0.4184], ["C", "2i", 0.1981, 0.3236, 0.7695], ["C", "2i", 0.213, 0.392, 0.8609], ["C", "2i", 0.229, 0.4671, 0.7066], ["C", "2i", 0.2606, 0.4374, 0.2472], ["C", "2i", 0.2572, 0.501, 0.4097], ["C", "2i", 0.2587, 0.5973, 0.8867], ["C", "2i", 0.2845, 0.5697, 0.3234], ["C", "2i", 0.2694, 0.616, 0.5798], ["C", "2i", 0.2756, 0.6725, 0.7326], ["C", "2i", 0.2862, 0.6545, 0.4866], ["C", "2i", 0.2913, 0.7412, 0.8247], ["C", "2i", 0.3027, 0.7666, 0.6499], ["H", "2i", 0.15, 0.0021, 0.3505], ["H", "2i", 0.165, 0.1658, 0.7483], ["H", "2i", 0.1865, 0.238, 0.4844], ["H", "2i", 0.1902, 0.2866, 0.9132], ["H", "2i", 0.2825, 0.4897, 0.1805], ["H", "2i", 0.3272, 0.7287, 0.3174], ["H", "2i", 0.3292, 0.8987, 0.8464], ["H", "2i", 0.3685, 0.9692, 0.5753], ["O", "2i", 0.2232, 0.4304, 0.6146], ["O", "2i", 0.3315, 0.8358, 0.4716], ["O", "2i", 0.3524, 0.9601, 0.6413], ["Br", "2i", 0.1808, 0.0543, 0.153], ["Br", "2i", 0.2805, 0.6815, 0.0132]], "relaxed_in": "r²SCAN+rVV10", "starting_structure": "a measured one from the Crystallography Open Database"}, "values": {"filled_shells": {"C 2p": {"electrons_per_atom": 2.6, "centre_eV": -5.12, "lower_mark_eV": -9.8, "upper_mark_eV": -1.1}, "H 1s": {"electrons_per_atom": 0.6, "centre_eV": -6.24, "lower_mark_eV": -10.2, "upper_mark_eV": -3.4}, "O 2p": {"electrons_per_atom": 4.5, "centre_eV": -4.78, "lower_mark_eV": -9.3, "upper_mark_eV": -0.9}, "Br 4p": {"electrons_per_atom": 5.0, "centre_eV": -2.54, "lower_mark_eV": -5.7, "upper_mark_eV": -1.0}}, "shares_within_0.3_eV_of_the_valence_band_top_percent": {"C 2p": 63, "O 2p": 31, "Br 4p": 4, "the rest": 1}, "shares_within_0.3_eV_of_the_conduction_band_bottom_percent": {"C 2p": 75, "O 2p": 20, "Br 4p": 2, "the rest": 3}, "shares_of_the_highest_filled_state_percent": {"C 2p": 67, "O 2p": 27, "Br 4p": 5, "the rest": 1}, "shares_of_the_lowest_empty_state_percent": {"C 2p": 73, "O 2p": 22, "Br 4p": 1, "the rest": 3}}, "ground_state": {"method": "r²SCAN+rVV10", "program": "our DFT code", "energy_above_hull_meV_per_atom": 283, "magnetic_order": "none"}, "notes_on_the_results": {"notes": ["What a shell has below the lowest energy that is counted, as in the 2s bands of N, O and F, is left out, so its count can be short. That limit may run through a band here, so the marks and centres of H 1s may depend on it.", "The remaining notes are on the crystal's structure and ground state.", "Its volume ends 7% smaller than in the measured structure from which it began. The calculation leaves out thermal and zero-point expansion."]}, "run_times": {"this_property": ["Our DFT code, r²SCAN+rVV10 single point with density of states (56 atoms, 48 k-points, 324-point k-mesh for the density of states): 2.7 min on 16 vCPUs (AMD EPYC)."]}}